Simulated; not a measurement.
{"formula": "Nd3Si2S8Br", "space_group": "C2/c", "property": "surface energy and band edges", "of": {"face": "(2 0 -1)", "termination": "S, with S at 0.18 Å, S at 0.45 Å and S at 0.87 Å beneath it as cut"}, "method": {"name": "r²SCAN on a slab, with HSE06 for the band edges that are marked so", "program": "our DFT code", "known_error": "In our tests on ten faces, ionisation energies were on average 0.4 eV off in HSE06 and 0.8 in r²SCAN, and up to 1.1 and 1.7 too low (MgO), and seven faces' affinities 0.3 and 0.4 eV off on average, and up to 0.9 and 1.2; the surface energy is untested."}, "notes": ["The band edges are the crystal's own, and leave out the face's states in the gap.", "The cut breaks 10.2 Nd–S (2.90 to 3.29 Å) and 2.0 Nd–Br (3.38 Å) bonds per nm², for the two new faces together.", "The band edges leave out the 4f levels of Nd, which may really lie in the gap and set the ionisation energy or the affinity.", "The slab is bare and stoichiometric. A learned potential (PET-OMat) chose its cut and starting positions, from which r²SCAN relaxed it, with its middle held. A reconstruction may have been missed.", "The remaining notes are on the crystal's structure and ground state.", "Nd is calculated as trivalent, with its 4f electrons held in the core, so their moment and levels are left out. Its PAW file is pslibrary's, regenerated with an added f projector that was set by agreement with VASP.", "The gap in r²SCAN is usually too narrow, but the 4f levels that are left out, above all Pr's and Tb's, can really lie inside a wide gap, and make the real one narrower still."], "structure": {"cell": {"a": 15.751, "b": 7.724, "c": 10.954, "beta": 97.38}, "sites": [["Nd", "4e", 0, 0.1098, 0.25], ["Nd", "8f", 0.1959, 0.3782, 0.6844], ["Si", "8f", 0.1599, 0.0343, 0.0299], ["S", "8f", 0.0666, 0.1566, 0.5485], ["S", "8f", 0.1454, 0.2485, 0.1446], ["S", "8f", 0.1483, 0.0944, 0.8403], ["S", "8f", 0.2165, 0.4289, 0.4151], ["Br", "4e", 0, 0.5053, 0.25]], "relaxed_in": "r²SCAN", "starting_structure": "a measured one from the Crystallography Open Database", "slab": {"atoms": 84, "thickness_A": 20.3, "surface_cell": {"a": 7.72, "b": 13.22, "gamma": 73.0}}}, "values": {"surface_energy_J_per_m2": 0.39, "ionisation_energy_eV": 6.79, "electron_affinity_eV": 3.69, "ionisation_energy_hse06_eV": 7.19, "electron_affinity_hse06_eV": 3.52, "gap_at_face_eV": 2.98, "filled_surface_states_above_valence_top_eV": 0.12, "tensile_surface_stress_averaged_over_directions_N_per_m": 0.9, "outer_atoms_move_out_from_slab_middle_A": {"S": -0.04}}, "ground_state": {"method": "r²SCAN", "program": "our DFT code", "energy_above_hull_meV_per_atom": 0, "magnetic_order_without_4f_moments": "none"}, "run_times": {"this_property": ["The learned potential PET-OMat, first guess at the structure, which DFT may not use (28 atoms): 10 s on 4 vCPUs (AMD EPYC).", "The learned potential PET-OMat, screening and relaxations of candidate slabs, 3 runs (at most 128 atoms): from 51 s (1 face) to 13 min (14 faces) on 16 vCPUs (AMD EPYC), summing to 18 min.", "Our DFT code, r²SCAN relaxation in a fixed cell, 6 runs (cell with vacuum): from 21 s (28 atoms, 6 k-points, 6 steps) to 72 s (84 atoms, 4 k-points, 7 steps) on 16 vCPUs, summing to 4.2 min.", "Our DFT code, r²SCAN single point, 8 runs (cell with vacuum): from 9 s (28 atoms, 9 k-points) to 46 s (84 atoms, 6 k-points) on 16 vCPUs, summing to 3.0 min.", "Our DFT code, r²SCAN single point, 4 runs (28 atoms): from 35 s (3×3×3 k-mesh) to 44 s (24 k-points) on 4 vCPUs (Intel Xeon), summing to 2.7 min.", "Our DFT code, r²SCAN single point with band energies, 3 runs (cell with vacuum): from 41 s (56 atoms, 9 k-points, bands at 20 k-points) to 1.8 min (84 atoms, 6 k-points, bands at 17 k-points) on 16 vCPUs (AMD EPYC), summing to 4.1 min.", "Our DFT code, r²SCAN single point with band energies (28 atoms, 15 k-points, bands at 1 k-point): 20 s on 4 vCPUs (Intel Xeon).", "Our DFT code, HSE06 single point with band energies (28 atoms, 15 k-points, bands at 4 k-points): 4.2 min on 32 vCPUs (AMD EPYC).", "Our DFT code, HSE06 single point, 2 runs (cell with vacuum): 3.6 min (28 atoms, 4 k-points) and 5.9 min (56 atoms, 2 k-points) on 16 vCPUs (AMD EPYC).", "Our DFT code, HSE06 single point (56 atoms, 4 k-points, cell with vacuum): 27 min on 32 vCPUs (Intel Xeon).", "Together these used 27 vCPU-hours.", "These runs were for 3 cuts of its faces together."]}}